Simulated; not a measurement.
{"formula": "MnPtTe4", "space_group": "C2/m", "property": "altermagnetism and spin splitting", "method": {"name": "r²SCAN+rVV10", "program": "dft", "known_error": "Its classing of a given order agreed with a second analysis for all 137 antiferromagnets in our tests, so it is as sure as the calculated order and structure."}, "notes": ["The values leave out spin–orbit coupling.", "The remaining notes are on the crystal's structure and ground state.", "r²SCAN+rVV10 can give a metal moments that are too large, or that the real one lacks, and can choose the wrong order."], "values": {"is_altermagnet": false, "largest_spin_moment_within_a_sphere_μB": 3.76}, "structure": {"cell": {"a": 12.946, "b": 3.988, "c": 6.974, "beta": 120.98}, "sites": [["Mn", "2a", 0, 0, 0], ["Pt", "2d", 0, 0.5, 0.5], ["Te", "4i", 0.1261, 0, 0.7844], ["Te", "4i", 0.369, 0, 0.7044]], "relaxed_in": "r²SCAN+rVV10", "starting_structure": "a calculated one from the Alexandria database"}, "ground_state": {"method": "r²SCAN+rVV10", "program": "dft", "energy_above_hull_meV_per_atom": 25, "magnetic_order": "antiferromagnetic"}, "notes_on_the_results": {"notes": ["In the calculated order, spins are parallel out to 3.99 Å, and opposed in all of the Mn–Mn pairs at 6.77 Å and in none at 6.93 Å. The real crystal's pattern can be another.", "It isn't an altermagnet, since a translation takes one spin's atoms to the other's, which makes the two spins' bands the same at every k-point. None of the orders that were searched is one."]}}